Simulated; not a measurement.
{"formula": "Fe2PtAl", "space_group": "P4/mmm", "property": "magnetic ground state among collinear orders", "method": {"name": "r²SCAN", "program": "dft", "known_error": "On metals of V to Ni other than oxides and halides in our tests, it told rightly whether a magnet has a net moment or is an antiferromagnet in 82 of 96, made strong magnets' net moments 14% too large on average, and gave moments to 13 of 22 that have no magnetic order. Its competing phases and elements may have used any of our builds. Put on one zero, their energies agreed within 0.13 meV per atom in nine of ten, but about one magnetic run in fifty ended in another state."}, "notes": ["The moments are spins alone, and a site's is that within a sphere whose radius is about 0.4 of its atom's shortest bond.", "The values with spin–orbit coupling rest on a further run, with no atom moved and the spins started along c. All the others leave it out.", "Moments that are too large can reverse the polarisation's sign, as they do in iron.", "r²SCAN puts the magnetic metals Cr, Fe and Co too low in energy beside many of their compounds, so one that has been made can seem unstable, most of all where that element is among its competing phases.", "In our tests r²SCAN made most magnetic metals' net moments too large, a few by over half. A weak moment can be several times too large, and even a large one may not be real."], "caution": "Some of these results are doubtful; see the notes after them.", "structure": {"cell": {"a": 3.641, "c": 4.003}, "sites": [["Fe", "2e", 0, 0.5, 0.5], ["Pt", "1a", 0, 0, 0], ["Al", "1c", 0.5, 0.5, 0]], "relaxed_in": "r²SCAN", "starting_structure": "a calculated one from the Alexandria database"}, "values": {"magnetic_order": "ferromagnetic", "kind_of_order_is_decided_in_this_method": true, "net_moment_μB_per_formula_unit": 5.46, "magnetisation_T": 1.2, "site_moments_μB": {"Fe": 2.87, "Pt": 0.12, "Al": -0.11}, "spin_polarisation_at_fermi_level_percent": -51, "with_spin_orbit": {"sizes_of_spin_moments_μB": {"Fe": 2.87}, "net_spin_moment_μB_per_formula_unit": 5.46}, "without_it_on_the_same_k_points": {"sizes_of_spin_moments_μB": {"Fe": 2.87}, "net_spin_moment_μB_per_formula_unit": 5.46}, "list_of_orders": [{"order": "parallel spins", "energy_meV_per_magnetic_atom": 0}, {"order": "spins opposed in none of the Fe–Fe pairs at 2.57 Å, none at 3.64 Å and half at 4.00 Å", "energy_meV_per_magnetic_atom": 15.4}, {"order": "spins opposed in none of the Fe–Fe pairs at 2.57 Å, none at 3.64 Å and all at 4.00 Å", "energy_meV_per_magnetic_atom": 28}, {"order": "spins opposed in half of the Fe–Fe pairs at 2.57 Å, half at 3.64 Å and none at 4.00 Å", "energy_meV_per_magnetic_atom": 205}, {"order": "spins opposed in all of the Fe–Fe pairs at 2.57 Å, none at 3.64 Å and all at 4.00 Å", "energy_meV_per_magnetic_atom": 404}]}, "ground_state": {"method": "r²SCAN", "program": "dft", "energy_above_hull_meV_per_atom": 85}, "notes_on_the_results": {"notes": ["By their coarse meshes of k-points, the list's energies can be several meV off.", "The polarisation is averaged over about 0.1 eV, and is negative since it favours the minority spin.", "This is the lowest state found from 11 collinear starts. The list's distances and energies, per Fe, are from rougher runs with fewer k-points, on the structure relaxed from parallel spins. With the two compared states relaxed and with the full k-points, the best other state of short period (spins opposed in none of the pairs at 2.57 Å, none at 3.64 Å and all at 4.00 Å) lies 29 meV per Fe higher. An order that turns over less often, as with two layers up and two down, or unevenly, as with one spin in four, lies closer to parallel spins, at +16.3 meV per Fe with the full k-points, but isn't counted as the best other state. The list leaves out further states, from +245 up."]}}